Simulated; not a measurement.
{"formula": "RaEuF5", "space_group": "C2/c", "property": "Mössbauer parameters", "of": {"nucleus": "151Eu"}, "method": {"name": "r²SCAN", "program": "dft", "known_error": "In our tests its isomer shifts missed 26 measured ones by 1.3 mm/s on average, of a range of 14."}, "notes": ["The parameters are for atoms at rest. Velocities are for the γ ray of 21.54 keV. The coupling is eQVzz, for the ground level's tabulated quadrupole moment Q of +903 mb (Stone, IAEA, INDC(NDS)-0833, 2021).", "The isomer shift is against EuF₃, from the density at the nucleus by a straight line that is fitted to the measured shifts of 26 sites. It spreads the shifts of Eu(II) about half as widely again as they are measured. For Eu(III) it has held only in oxides and a fluoride. Beside Cl and Br, r²SCAN left that ion partly divalent, and its shift 4 mm/s too low. We haven't compared this nucleus's calculated couplings with measured ones.", "Spin–orbit coupling is left out, which can move the gradients at and beside Eu. In our tests it moved some heavy elements' by next to nothing, and Bi's in Bi₂Se₃ by over half.", "The gradients are those of the magnetic state, whose order, uneven filling of the orbitals or slight distortion can give a site a gradient or an asymmetry that the structure's symmetry forbids.", "The line was fitted to shifts from −13.6 to +0.8 mm/s, so one outside that range may be further off.", "The remaining notes are on the crystal's structure and ground state.", "Nearly all the compounds of Ra from which the hull is built are copies of like elements' compounds, so a missing competing phase is likelier than usual.", "r²SCAN puts Eu's filled 4f levels too high, which narrows the gap of a compound of divalent Eu or closes it, and its volume can be 5% too small. It also binds trivalent Eu too weakly, by about 0.6 eV for each Eu atom beyond its usual error, in our test against measurement.", "Beside the open 4f shell of trivalent Ce, Eu or Yb, the gap in r²SCAN usually opens at the 4f levels, and was 4 to 8 times too narrow in our tests on five oxides.", "With spin–orbit coupling a gap in r²SCAN is usually too narrow, so it needn't be nearer the real one than the gap without.", "r²SCAN can choose the wrong magnetic order, or give one to a crystal that really has none."], "caution": "The crystal's structure or ground state is in some doubt; see the notes after the results.", "values": {"sites": {"Eu": {"isomer_shift_mm_per_s": 1.9, "quadrupole_coupling_mm_per_s": null}}}, "structure": {"cell": {"a": 4.531, "b": 16.647, "c": 6.057, "beta": 92.57}, "sites": [["Ra", "4e", 0, 0.1726, 0.25], ["Eu", "4e", 0, 0.4271, 0.25], ["F", "4e", 0, 0.885, 0.25], ["F", "8f", 0.0142, 0.3167, 0.0147], ["F", "8f", 0.2213, 0.4644, 0.5933]], "relaxed_in": "r²SCAN", "starting_structure": "a guess, made by putting other elements into another crystal's structure, with its cell estimated from like compounds, by learned potentials and a fit to DFT's volumes"}, "ground_state": {"method": "r²SCAN", "program": "dft", "energy_above_hull_meV_per_atom": 0, "magnetic_order": "antiferromagnetic", "kind_of_order_is_decided_in_this_method": false}, "notes_on_the_results": {"notes": ["At Eu the calculation gives a quadrupole coupling eQVzz of +10.79 mm/s, from Vzz = +8.59 at 52° to its shortest bond (to F) and η = 0.63, with Vzz in 10²¹ V/m².", "No quadrupole coupling is given as a value, since the f shell isn't half full, and this calculation can't be relied on for which of its orbitals are filled.", "No hyperfine field is given, since in our tests at Eu and Gd its contact part was 3 to 8 times the whole measured field.", "The remaining notes are on the crystal's structure and ground state.", "Its Eu has a moment of about 6 μB, which marks it as trivalent, or nearly so. The real trivalent ion has no moment in its ground state, since its orbital moment, which is left out here, cancels its spin. r²SCAN also puts its one empty majority-spin 4f level at or just above the Fermi level, which closes any real gap or makes it far too narrow.", "The magnetic order is undecided, since the lowest states are too close to rank with confidence.", "The gap depends on the order: in r²SCAN and on the same k-points, another state, with a net moment of 6.0 μB per formula unit, has a gap that is 0.07 eV narrower."]}, "run_times": {"this_property": ["r²SCAN single point with electric field gradients (14 atoms, 162 k-points, spin-polarised): 84 s on 16 vCPUs (AMD EPYC)."]}}